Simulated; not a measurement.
{"formula": "Ti3VNi2", "space_group": "Pmma", "property": "magnetic ground state among collinear orders", "method": {"name": "r²SCAN", "program": "dft", "known_error": "On metals of V to Ni other than oxides and halides in our tests, it told rightly whether a magnet has a net moment or is an antiferromagnet in 82 of 96, made strong magnets' net moments 14% too large on average, and gave moments to 13 of 22 that have no magnetic order. Its competing phases and elements may have used any of our builds. Put on one zero, their energies agreed within 0.13 meV per atom in nine of ten, but about one magnetic run in fifty ended in another state."}, "notes": ["The moments are spins alone, and a site's is that within a sphere whose radius is about 0.4 of its atom's shortest bond.", "A label such as Ti1 counts that element's sites, in the structure's order.", "Plain r²SCAN's moments in the antiferromagnetic metals that we tested were about right where the measured ones are large, but 1 to 2 μB too high where those are about 2 μB or less. Plain r²SCAN also gives moments, small or large, to many metals that have no magnetic order."], "caution": "Some of these results are doubtful; see the notes after them.", "values": {"magnetic_order": "antiferromagnetic", "kind_of_order_is_decided_in_this_method": true, "net_moment_μB_per_formula_unit": 0.0, "site_moments_μB": {"Ti1": [0.06, -0.06], "Ti2": [0.05, -0.05], "V": [1.52, -1.52], "Ni": [0.05, -0.05]}, "list_of_orders_from_another_structure_or_filling": [{"order": "the ground state's order (spins opposed in half of the V–V pairs at 3.07 Å and none at 8.96 Å)", "energy_meV_per_magnetic_atom": -14.3}, {"order": "spins opposed in half of the V–V pairs at 3.07 Å and half at 8.96 Å", "energy_meV_per_magnetic_atom": -8.3}, {"order": "spins opposed in half of the V–V pairs at 3.07 Å and all at 8.96 Å", "energy_meV_per_magnetic_atom": -6.2}, {"order": "spins opposed in none of the V–V pairs at 3.07 Å and all at 8.96 Å", "energy_meV_per_magnetic_atom": -1.4}, {"order": "spins opposed in all of the V–V pairs at 3.07 Å and none at 8.96 Å", "energy_meV_per_magnetic_atom": -0.3}, {"order": "parallel spins", "energy_meV_per_magnetic_atom": 0}]}, "structure": {"cell": {"a": 4.242, "b": 8.745, "c": 4.549}, "sites": [["Ti", "2e", 0.25, 0, 0.227], ["Ti", "4k", 0.25, 0.3232, 0.237], ["V", "2f", 0.25, 0.5, 0.7334], ["Ni", "4k", 0.25, 0.1548, 0.6895]], "relaxed_in": "r²SCAN", "starting_structure": "a calculated one from the Alexandria database"}, "ground_state": {"method": "r²SCAN", "program": "dft", "energy_above_hull_meV_per_atom": 30}, "notes_on_the_results": {"notes": ["By their coarse meshes of k-points, the list's energies can be several meV off.", "The runs in the list of orders had another structure, spin state or filling of the orbitals than the ground state, so their energies don't measure the coupling of its spins.", "The crystal's relaxation began in space group P4/mmm with 6 atoms in the primitive cell, and didn't keep that symmetry.", "Spins are parallel out to 3.00 Å, and opposed in all of the V–V pairs at 3.22 Å and in none at 4.24 Å. The spins form (001) layers 2.1 to 2.4 Å apart, two up and two down. In the usual tetragonal axes of the undistorted crystal, they are (110) layers.", "This is the lowest state found from 14 collinear starts. The list's distances and energies, per V, are from rougher runs with fewer k-points, on the structure to which parallel spins first relaxed. With the two compared states relaxed and with the full k-points, this state lies 74 meV per V below parallel spins. The list leaves out further states, from +2.5 up.", "This order ends lower than in the list, after a relaxation that strains the crystal by up to 4.8% and shifts atoms by up to 0.26 Å.", "Parallel spins gain 26 meV per V by a distortion that changes the crystal's symmetry, to which an opposed order led, and the comparison allows for that."]}}